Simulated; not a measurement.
{"formula": "Mg4CoO5", "space_group": "P-1", "property": "effective masses", "method": {"name": "r²SCAN+U without spin–orbit coupling or phonons, as the bare bands' conductivity masses, averaged over each edge's carriers at 300 K", "program": "The DFT code and BoltzTraP2 26.3.1"}, "notes": ["A carrier's mass is the harmonic mean over directions.", "The distance to the next band is the least at one k-point, among the states within 0.1 eV of the edge.", "The moments are held in their order, which a real crystal may have lost at 300 K. Another order, even of nearly the same energy, can halve or double a heavy mass.", "Values are capped at 50 mₑ. A heavier mass is only rough, and the interpolation's noise can make it far too light.", "These masses can depend strongly on the U, and with the same U two codes differed by a quarter in one of our tests. Real carriers in such a crystal may hop as small polarons, which are left out.", "The remaining notes are on the crystal's structure and ground state.", "In our tests on oxides, the gap in r²SCAN with a U missed measured ones by 0.5 eV on average, and was about as often too wide as too narrow.", "r²SCAN+U can choose the wrong magnetic order, or give one to a crystal that really has none."], "caution": "Some of these results are doubtful; see the notes after them.", "structure": {"cell": {"a": 5.16, "b": 5.165, "c": 7.892, "alpha": 109.11, "beta": 102.65, "gamma": 99.5}, "sites": [["Mg", "1a", 0, 0, 0], ["Mg", "1f", 0.5, 0, 0.5], ["Mg", "2i", 0.1019, 0.2017, 0.6999], ["Mg", "2i", 0.2, 0.4002, 0.4], ["Mg", "2i", 0.3011, 0.6039, 0.1001], ["Co", "2i", 0.4, 0.7997, 0.8], ["O", "2i", 0.0457, 0.5986, 0.8507], ["O", "2i", 0.147, 0.799, 0.5468], ["O", "2i", 0.2454, 0.9982, 0.2502], ["O", "2i", 0.3474, 0.205, 0.9489], ["O", "2i", 0.4505, 0.3942, 0.6477]], "relaxed_in": "r²SCAN+U (U = 2.3 eV on Co)", "starting_structure": "a calculated one from the Open Quantum Materials Database"}, "values": {"electron_mass_mₑ": 26, "electron_masses_by_direction_mₑ": {"at 3° from b": 13, "at 16° from [111]": 26, "at 23° from a": "over 50"}, "electron_density_of_states_mass_mₑ": 12, "effective_density_of_conduction_states_at_300_K_per_cm3": 1.1e+21, "distance_to_the_next_conduction_band_of_its_spin_eV": 0.06, "hole_mass_mₑ": 33, "hole_masses_by_direction_mₑ": {"at 18° from [111]": 20, "at 4° from [10−1]": 43, "at 21° from b": "over 50"}, "hole_density_of_states_mass_mₑ": 22, "effective_density_of_valence_states_at_300_K_per_cm3": 2.5e+21, "distance_to_the_next_valence_band_of_its_spin_eV": 0.01}, "ground_state": {"method": "r²SCAN+U", "program": "dft", "energy_above_hull_meV_per_atom": 2, "magnetic_order": "antiferromagnetic"}, "notes_on_the_results": {"notes": ["Electrons: 13.3 mₑ at 3° from b, 26.0 at 16° from [111] and 490 at 23° from a, with a harmonic mean of 26.0. Their density-of-states mass, with all bands and valleys, is 12.3 mₑ. At the edge's own wavevector, the next band of its spin lies 0.16 eV higher. Among the states within 0.1 eV of the edge, that vertical distance falls to about 0.06 eV.", "Holes: 20.5 mₑ at 18° from [111], 42.7 at 4° from [10−1] and 56 at 21° from b, with a harmonic mean of 33.2. Their density-of-states mass, with all bands and valleys, is 21.6 mₑ. At the edge's own wavevector, the next band of its spin lies 0.09 eV lower. Among the states within 0.1 eV of the edge, that vertical distance falls to about 0.01 eV.", "The magnetic cell is twice as large as the crystal's primitive cell. That folds the bands, so the next band can be the same one, brought from another wavevector."], "on_the_method": {"known_error": "We have no test on magnets or on bands as narrow as its electrons' and holes', whose masses depend strongly on the functional and the U, and whose real carriers often hop as small polarons."}}, "run_times": {"this_property": ["r²SCAN+U single point with band energies, 5 runs (40 atoms, 120 k-points, spin-polarised): from 36 s (bands at 1 k-point) to 3.5 min (bands at 320 k-points) on 16 vCPUs (AMD EPYC), summing to 10 min.", "BoltzTraP2, band interpolation and Boltzmann transport (40 atoms, 20 bands, 348 irreducible k-points): 6 s on 4 vCPUs (AMD EPYC).", "Together these used 2.7 vCPU-hours."]}}